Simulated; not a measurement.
{"formula": "V2Ni3Ir4", "space_group": "C2/m", "property": "relaxed structure and formation energy", "method": {"name": "r²SCAN", "program": "dft", "known_error": "On magnetic metals in our tests, it missed measured formation enthalpies by 0.08 eV per atom and volumes by 2% on average. Its competing phases and elements may have used any of our builds. Put on one zero, their energies agreed within 0.13 meV per atom in nine of ten, but about one magnetic run in fifty ended in another state."}, "notes": ["A learned potential took the relaxation's first steps, and DFT finished it. No distortion of lower symmetry was looked for, except any that an order of spins or orbitals brings, so the crystal may be unstable against one.", "The values with spin–orbit coupling rest on a further run, with no atom moved and the spins started along c. All the others leave it out.", "The hull is built from a list of measured and predicted phases of these elements, in the same method. Most of those were relaxed by a learned potential and then loosely by DFT, which in a few left the potential's cell as it was.", "In our tests the cohesive energies of 22 transition metals missed by 0.4 eV per atom on average, and a compound carries its elements' errors in proportion.", "The states at the Fermi level are averaged over about 0.1 eV.", "A label such as Ni1 counts that element's sites, in the structure's order.", "The formation energy is relative to bcc V, ferromagnetic fcc Ni and fcc Ir.", "Our list of phases has no other structure of this formula, so none was compared."], "caution": "Some of these results are doubtful; see the notes after them.", "values": {"formation_energy_eV_per_atom": -0.329, "energy_above_hull_meV_per_atom": 66, "cohesive_energy_eV_per_atom": 6.08, "band_gap_eV": 0.0, "states_at_fermi_level_per_eV_per_atom": 0.93, "unenhanced_sommerfeld_coefficient_mJ_per_K2_per_mol_of_atoms": 2.18, "density_g_per_cm3": 15.15, "volume_Å3_per_atom": 12.75, "magnetic_order": "ferromagnetic", "kind_of_order_is_decided_in_this_method": true, "net_moment_μB_per_formula_unit": 1.38, "formation_energy_with_spin_orbit_eV_per_atom": -0.334, "band_gap_with_spin_orbit_eV": 0.0, "states_at_fermi_level_with_spin_orbit_per_eV_per_atom": 0.97, "dimensions_of_bonding": 3, "is_polar": false, "nearest_neighbours_Å": {"Ni–Ni": 2.55, "Ir–Ir": 2.56, "Ni–Ir": 2.56, "V–Ir": 2.57}, "neighbours": {"V": "7 Ir at 2.57 to 2.63 Å and 5 Ni (1 at 2.59, 2 at 2.66 and 2 at 2.71 Å) [cuboctahedron]", "Ni1": "8 Ir (4 at 2.59 and 4 at 2.63 Å) and 4 V at 2.66 Å [cuboctahedron]", "Ni2": "3 Ni (2 at 2.55 and 1 at 2.59 Å), 6 Ir at 2.56 to 2.65 Å and 3 V (1 at 2.59 and 2 at 2.71 Å) [cuboctahedron]", "Ir1": "3 Ir (1 at 2.56 and 2 at 2.68 Å), 6 Ni (1 at 2.56, 2 at 2.61 and 3 at 2.63 Å) and 3 V (2 at 2.62 and 1 at 2.63 Å) [cuboctahedron]", "Ir2": "4 V (1 at 2.57, 2 at 2.58 and 1 at 2.59 Å), 4 Ni (2 at 2.59, 1 at 2.63 and 1 at 2.65 Å) and 4 Ir (2 at 2.68 and 2 at 2.71 Å) [cuboctahedron]"}, "shortest_distances_of_other_pairs_Å": {"V–V": 3.75}, "lowest_mixture_of_other_formulas": [{"formula": "VIr3", "space_group": "P6_3/mmc", "share_of_atoms": 0.593, "formation_energy_eV_per_atom": -0.554, "structure_is_from": "the Materials Project"}, {"formula": "VNi3", "space_group": "I4/mmm", "share_of_atoms": 0.296, "formation_energy_eV_per_atom": -0.223, "structure_is_from": "the Materials Project"}, {"formula": "Ni", "share_of_atoms": 0.111}], "energy_above_that_mixture_meV_per_atom": 66}, "structure": {"cell": {"a": 8.094, "b": 3.771, "c": 7.808, "beta": 105.67}, "sites": [["V", "4i", 0.3309, 0, 0.7821], ["Ni", "2a", 0, 0, 0], ["Ni", "4i", 0.3339, 0, 0.4518], ["Ir", "4i", 0.0055, 0, 0.338], ["Ir", "4i", 0.3372, 0, 0.1133]], "relaxed_in": "r²SCAN", "before_relaxation": {"source": "a calculated one from the Alexandria database", "space_group": "C2/m", "cell": {"a": 8.201, "b": 3.795, "c": 7.874, "beta": 106.27}, "sites": [["V", "4i", 0.3306, 0, 0.7812], ["Ni", "2a", 0, 0, 0], ["Ni", "4i", 0.3341, 0, 0.4501], ["Ir", "4i", 0.0055, 0, 0.3375], ["Ir", "4i", 0.3385, 0, 0.1128]]}}, "notes_on_the_results": {"notes": ["The VIr₃ in the mixture lies 19 meV per atom below a measured form, which is in space group Pm-3m (COD 1538096).", "DFT often gives a metal weak moments that the real one lacks, so this one's may not be real."]}, "run_times": {"relaxation_and_ground_state": ["The learned potential PET-OMat, first guess at the structure, which DFT may not use (9 atoms): 8 s on 4 vCPUs (Intel Xeon).", "r²SCAN single point, 2 runs (9 atoms): 11 s (72 k-points, spin-polarised) and 16 s (384 k-points, light settings) on 4 vCPUs.", "r²SCAN single point, 41 runs: from 8 s (9 atoms, 384 k-points, spin-polarised, light settings) to 93 s (18 atoms, 432 k-points, spin-polarised) on 16 vCPUs, summing to 17 min.", "r²SCAN relaxation, 3 runs (6 steps): from 10 s (9 atoms, 320 k-points) to 37 s (18 atoms, 160 k-points, spin-polarised) on 16 vCPUs (AMD EPYC), summing to 68 s.", "r²SCAN single point, 7 runs (spin-polarised, light settings): from 35 s (9 atoms, 384 k-points) to 4.0 min (18 atoms, 192 k-points) on 16 vCPUs (AMD EPYC), summing to 17 min.", "r²SCAN single point with band energies (9 atoms, 864 k-points, bands at 546 k-points, spin-polarised): 47 s on 16 vCPUs (AMD EPYC).", "r²SCAN single point with density of states (9 atoms, 192 k-points, 1,536-point k-mesh for the density of states, spin-polarised): 18 s on 16 vCPUs (AMD EPYC).", "r²SCAN+SOC single point with density of states (9 atoms, 192 k-points, 1,536-point k-mesh for the density of states): 71 s on 16 vCPUs (AMD EPYC).", "Together these used 10 vCPU-hours."]}}